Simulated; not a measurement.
{"formula": "CuSiO3·H2O", "space_group": "R-3", "property": "the elastic constants, and the bulk, shear and Young's moduli", "method": {"name": "small strains, starting from the crystal as relaxed in r²SCAN", "program": "our DFT code", "run_in": "r²SCAN", "as_run": ["Our DFT code strained the relaxed crystal, in r²SCAN."], "in_general": "The cell is strained slightly along each independent direction, its atoms are relaxed, and the elastic constants are read from the stresses, in the ground state's own method and magnetic order. The moduli are Hill's means for a dense polycrystal at 0 K. They say how a perfect crystal gives at first, and nothing of when it yields or breaks. Our DFT code, VASP or ABINIT gives the forces and stresses, and our own scripts fit the constants to them. Outside our DFT code they also relax the atoms, and they correct VASP's stress for its cutoff."}, "notes": ["Our DFT code strained the relaxed crystal, in r²SCAN."], "structure": {"cell": {"a": 14.58, "c": 7.756}, "sites": [["Cu", "18f", 0.0033, 0.406, 0.4357], ["H", "18f", 0.0279, 0.1521, 0.9547], ["H", "18f", 0.0615, 0.887, 0.1914], ["Si", "18f", 0.0415, 0.8243, 0.5414], ["O", "18f", 0.0189, 0.7191, 0.4357], ["O", "18f", 0.0443, 0.8626, 0.0726], ["O", "18f", 0.0656, 0.5584, 0.3821], ["O", "18f", 0.0716, 0.1806, 0.4166]], "relaxed_in": "r²SCAN", "starting_structure": "a measured one from the Crystallography Open Database"}, "values": {"bulk_modulus_in_GPa": 100, "shear_modulus_in_GPa": 44, "Young's_modulus_in_GPa": 114}, "notes_on_the_results": {"notes": ["Elastic constants in GPa (atoms relaxed under strains of about 1%, x along a and y in the plane of a and b): C₁₁ = 159, C₁₂ = 74.5, C₁₃ = 63.2, C₃₃ = 175, C₄₄ = 43.7, C₁₄ = 11.4, C₁₅ = 5.6.", "A polycrystal, by Hill's mean: bulk modulus 99.6 GPa, shear modulus 43.7 GPa, Young's modulus 114 GPa, Poisson's ratio 0.31."]}, "run_times": {"this_calculation": ["Our DFT code, r²SCAN relaxation in a fixed cell for the elastic constants, 5 runs (96 atoms, 3×3×3 k-mesh, spin-polarised): from 51 s (1 step) to 2.7 min (5 steps) on 16 vCPUs, summing to 8.7 min."]}}